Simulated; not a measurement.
{"formula": "TaMn2Al5", "space_group": "I4/mmm", "property": "Bader charges", "method": {"name": "r²SCAN, with Bader's analysis of the density", "program": "our DFT code", "known_error": "In our tests on over 100 crystals, our DFT code's and VASP's mean charges of an element differed by 0.01 e in the median, and by about 0.3 e at most, in perchlorates, where our DFT code's match a calculation with all the electrons."}, "notes": ["Sites are numbered by element in the order of the structure's list, and are given only where an element's atoms differ by 0.05 e or more.", "A Bader charge is not an oxidation state: in a salt it's usually smaller, and in an alloy it also counts how the atoms share the space.", "Our own script averages the atoms' charges, and gives any maximum of the density on a bond between two like atoms of a non-metal or metalloid to those atoms.", "Electrons between the atoms, as in an electride, count as an atom's unless the density has a maximum there.", "The values leave out spin–orbit coupling.", "The remaining notes are on the crystal's structure and ground state.", "r²SCAN can give a metal moments that are too large, or that the real one lacks, and can choose the wrong order."], "values": {"mean_charges_e": {"Ta": -1.12, "Mn": -0.76, "Al": 0.53}, "charges_of_unlike_sites_e": {"Al1": 0.33, "Al2": 0.58}, "mean_basin_volumes_Å3": {"Ta": 23.8, "Mn": 16.0, "Al": 12.0}}, "structure": {"cell": {"a": 3.889, "c": 15.355}, "sites": [["Ta", "2a", 0, 0, 0], ["Mn", "4e", 0, 0, 0.2457], ["Al", "2b", 0, 0, 0.5], ["Al", "8g", 0, 0.5, 0.136]], "relaxed_in": "r²SCAN", "starting_structure": "a calculated one from the Alexandria database"}, "ground_state": {"method": "r²SCAN", "program": "our DFT code", "energy_above_hull_meV_per_atom": 38, "magnetic_order": "ferromagnetic"}, "run_times": {"this_property": ["Our DFT code, r²SCAN single point with Bader charges (8 atoms, 784 k-points, spin-polarised): 73 s on 4 vCPUs (AMD EPYC)."]}}